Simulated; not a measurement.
{"title": "A matched pair for the selective deposition of Ru: Ru(dmbd)(CO)₃, with no inhibitor, on H-covered Ru and on SiOCH", "precursor": "Ru(dmbd)(CO)₃ [tricarbonyl(2,3-dimethylbutadiene)ruthenium]", "co-reactant": "H₂ [hydrogen]", "series": ["Selective deposition: Ru(dmbd)(CO)₃ [tricarbonyl(2,3-dimethylbutadiene)ruthenium], with no inhibitor, on two surfaces. The first is each member in turn, and the second is methylated amorphous SiO₂ (a model of SiOCH), with 2.8 Si–CH₃ and 1.4 OH per nm²"], "method": "Plane-wave PAW DFT, on periodic slabs. Learned potentials quenched any glass and proposed the poses and paths, and r²SCAN+rVV10 refined the lowest, so it gives the structures, bond lengths and charges. The other functionals' energies are single points on those structures, with hybrids only where the slab has a gap. A lower pose or path may exist, and only a few sorts of first reaction were searched.", "known_errors": "Such calculations failed our test of whether they predict a measured selectivity. A kinetic rule, which we fixed beforehand, turned their energies into a call of growth on one surface, on the other, or with no selectivity. It was right for 22 of 50 published cases (44%), where always saying “no selectivity” is right for 25. Of the 25 selective cases it got 6 and had 3 backwards, and it called 9 of the other 25 selective. Where all the functionals agreed it was right for 19 of 38. On 24 further cases it got 11, as does that same guess. This tests the slabs, the energies and that rule together, and says nothing of any one energy's accuracy. The simpler comparisons of rates that are given here weren't tested themselves, and neither they nor the methods' agreement should be read as a forecast of whether or where a film grows. Each surface is one small, ideal patch, which is taken to stay as it is. A rate is that of the most reactive site that was found, however scarce, so a face with few such sites can seem as reactive as one with many. Steps, grain boundaries, dirt, later reactions, the precursor's decomposition in the gas and the growth of nuclei are left out, so a ratio of first steps' rates isn't a film's selectivity. This method's transition states missed our check against measurements: r²SCAN+rVV10 put 18 of 19, mostly of small molecules on silicon and metals, lower against the gas than experiments do, and was off by 0.38 eV on average (76% of their mean size, or 3.7 decades in a rate at 250 °C), and rev-vdW-DF2 by 0.30 eV (59%). A second check judged r²SCAN+rVV10's mean errors by pass marks that we fixed beforehand. Its measurements are mostly of small molecules, and its desorptions mostly of weakly bound ones, near 200 K. The 55 free-energy barriers to desorption from metals were 22% off, mostly too high, which passes, but is no better than guessing one value for all (rev-vdW-DF2 was 30% off, mostly too low, and misses). Without Au and Ag r²SCAN+rVV10's error is 32%, which would miss. The 31 on bare oxides and graphite were 18% off, which passes (rev-vdW-DF2 was 29% off, and misses). The 20 prefactors of desorption were 1.5 decades off, mostly too high, which only just passes, but is no better than guessing one value for all. The 16 free-energy barriers to a first reaction on metals were 26% off, mostly too low, which misses (rev-vdW-DF2 was 26% off, mostly too low, and misses). The 14 free-energy barriers to a layer's decomposition on metals were 51% off, mostly too high, which misses, and is no better than guessing one value for all (rev-vdW-DF2 was 50% off, and misses). The worst was four times too high, in a perfect layer that left its fragments no free site, and 3 more layers gave no value. The 10 chances that a precursor reacts at a collision were 4.2 decades off, too high in 8, which misses, and is no better than guessing one value for all (rev-vdW-DF2 was 4.0 decades off, too high in 8, and misses). About half of those references are our estimates from the dose that saturates a face, whereas the calculation is for its best site. The 12 chances that H₂ or CH₄ reacts at a collision with a metal were 1.6 decades off, too high in 12, which passes (rev-vdW-DF2 was 1.0 decades off, too high in 10, and passes). The 43 full layers' densities were 27% off, which misses. On metals the outcome was right for 42 of 43 molecules that react on heating, and 18 of 27 that leave whole, which misses. Another 5 of its slowest cases hadn't ended. No rate was checked for a precursor of Mo, Ru or Hf, on a native oxide, or for any precursor on a layer. The SiOCH slab may not be in its lowest form. ", "definitions": "Energies are electronic ones, in eV, with no zero-point term. A binding energy, a top and a reaction energy count from the surface and the molecule apart, and are negative where they lie lower. A reaction's top is its highest saddle, or what stands in for one, and its products may lie higher still. Its barrier is that top above the whole molecule's bound state, as it's given. No barrier was searched between that state and the gas or a path's start, so the desorption barrier is taken as the binding's size. A reaction's values are those of the site where its path was followed, and its product may lie lower at another. A table of the fastest reaction's rates takes each method's own fastest at each temperature. A star marks what is bound to the surface, and ·H a molecule or ligand that has taken up a hydrogen.", "rates": {"about": "Rates are by transition-state theory, from each named method's energies on r²SCAN+rVV10's structures, with a value for each temperature. The spread is the range of the methods' logarithms. rev-vdW-DF2 and optB88-vdW are close kin, so their agreement shows little. Gases are ideal, with their translation, rigid rotation, symmetry number and spin. Calculated vibrations are r²SCAN+rVV10's harmonic ones, of the whole molecule and of the surface's light atoms that it engages. A small imaginary one counts as real, and any under 50 cm⁻¹ is raised to that. Estimated vibrations come from a rule of ours, which turns a gas's rigid motions into soft vibrations and is fitted to calculated ones, so their prefactors are only typical ones. On 919 calculated states, most of them outside that fit, it misses the free energy's thermal part by 12% on average (about 13-fold in a rate at 280 °C), and by far more with bulky ligands, so it's shifted to match a like calculated state where there is one. Where H₂ meets a precursor's fragment, the estimate for a top or an added product is instead the median of the like calculated ones, which misses those by 7% on average. Every site is taken to cover 0.2 nm², to match the calculated one, to ignore its neighbours and to trap each molecule that strikes it while it's empty. Desorption follows from that by detailed balance. “At once” marks a constant over kT/h, about 10¹³ s⁻¹, where this theory fails and no spread is given. A reaction's rate is how fast an unreacted site is converted for good, if that were its only reaction. A product can fall back until its by-product leaves, or until a further step uses it up, which is assumed to take a second. Only the time that a site spends unreacted is counted, so a rate can exceed that step's. An H atom that splits off an arriving molecule on a metal is assumed not to return. The rate includes the wait for a molecule, so it can't exceed the collisions, and methods that all reach that limit may still differ on the barrier. Tunnelling, other conformers and a weakly bound molecule's free gliding are left out, so the spread isn't the whole error. These are single steps on an ideal face, and not rates of growth.", "celsius": [150, 250, 350], "pressures_Pa": {"precursor": 10, "co-reactant": 100}}, "surfaces": {"H-covered Ru": {"is": "Ru(0001), with a full layer of H in fcc hollows", "work_function_eV": {"r²SCAN+rVV10": 5.07}}, "SiOCH": {"is": "methylated amorphous SiO₂ (a model of SiOCH), with 2.8 Si–CH₃ and 1.4 OH per nm²", "note": "This is one patch of 1.5 nm² of one glass, whose sites differ from each other and from other patches'. It has strained small rings, and hollows about 5 Å deep. Its methyls are all on top, where a real low-k film also has them inside, and often pores.", "slab's_band_edges_from_the_vacuum_eV": {"r²SCAN+rVV10": {"highest_filled": -7.73, "lowest_empty": -1.43}, "HSE06-D3(BJ)": {"highest_filled": -8.57, "lowest_empty": -1.24}}}}, "precursor_on_the_clean_surfaces": {"SiOCH": {"cell": "1.45 nm², 109 atoms before the gas, 1×1 k-points and 540 eV", "whole_molecule": {"held_by": "1 hydrogen bond between its O and the face's H", "shortest_distances_Å": {"its O to the face's H": 2.14}, "bader_charge_of_the_bound_molecule_e": 0.0, "binding_energy_eV": {"r²SCAN+rVV10": -0.69, "rev-vdW-DF2": -0.59, "optB88-vdW": -0.89, "HSE06-D3(BJ)": -0.77, "ωB97M-V": -0.72, "spread": "0.30 eV (43%)"}, "vibrations": "calculated", "desorption": {"log10_rate_constant_per_second": {"r²SCAN+rVV10": [11.8, "at once", "at once"], "rev-vdW-DF2": [12.9, "at once", "at once"], "optB88-vdW": [9.3, 11.1, 12.3], "HSE06-D3(BJ)": [10.8, 12.3, "at once"], "ωB97M-V": [11.3, 12.7, "at once"], "spread": [3.6, null, null]}}}, "fastest_reaction_by_r²SCAN+rVV10_at_250_C": {"equation": "O–H* + Ru(dmbd)(CO)₃ → O–Ru(CO)₃(dmbd·H)*", "doubts": ["Some of these results are doubtful; see the notes after them."], "sort": "addition of the face's O–H to its dmbd ligand and its Ru", "lengths_at_its_top_Å": {"O–H, parting": 1.56, "H–C, forming": 1.22, "Ru–O, forming": 2.97}, "bader_charge_of_the_gas's_atoms_at_its_end_e": 0.7, "barrier_eV": {"r²SCAN+rVV10": 1.22, "rev-vdW-DF2": 1.19, "optB88-vdW": 1.19, "HSE06-D3(BJ)": 1.28, "ωB97M-V": 1.23, "spread": "0.09 eV (7%)"}, "top_eV": {"r²SCAN+rVV10": 0.53, "rev-vdW-DF2": 0.6, "optB88-vdW": 0.3, "HSE06-D3(BJ)": 0.51, "ωB97M-V": 0.5, "spread": "0.30 eV (57%)"}, "reaction_energy_eV": {"r²SCAN+rVV10": -0.7, "rev-vdW-DF2": -0.55, "optB88-vdW": -0.91, "HSE06-D3(BJ)": -0.66, "ωB97M-V": -0.73, "spread": "0.36 eV (51%)"}, "vibrations": "calculated", "log10_prefactor_per_second_at_250_C": 12.1, "notes_on_the_results": {"doubts": ["By r²SCAN+rVV10 at 250 °C its product mostly falls back, so its rate rests on the assumed further step, and would be higher if that is quicker.", "A path with a saddle 0.34 eV lower was passed over, for its poorer product or its other stages."]}}, "log10_rate_of_the_fastest_reaction_per_site_per_second": {"r²SCAN+rVV10": [-9.1, -9.5, -9.6], "rev-vdW-DF2": [-10.1, -10.9, -9.9], "optB88-vdW": [-6.3, -7.4, -7.6], "HSE06-D3(BJ)": [-9.0, -9.9, -9.7], "ωB97M-V": [-8.7, -9.1, -9.5], "spread": [3.8, 3.5, 2.3]}, "other_reactions": [{"equation": "Ru(dmbd)(CO)₃ → Ru(dmbd)(CO)₂* + CO", "r²SCAN+rVV10": {"top_eV": 0.94, "reaction_energy_with_the_by_product_in_the_gas_eV": 1.06}}]}}, "co_reactant_on_the_clean_surface": {"H-covered Ru": {"cell": "1.01 nm², 80 atoms before the gas, 3×3 k-points and 510 eV", "whole_molecule": {"held_by": "no bond or hydrogen bond, going by distances", "shortest_distances_Å": {"its H to the face's Ru": 3.38}, "bader_charge_of_the_bound_molecule_e": -0.01, "binding_energy_eV": {"r²SCAN+rVV10": -0.04, "rev-vdW-DF2": -0.04, "optB88-vdW": -0.06, "spread": "0.02 eV"}, "vibrations": "calculated", "desorption": {"log10_prefactor_per_second_at_250_C": 11.2, "log10_rate_constant_per_second": {"r²SCAN+rVV10": [11.7, 11.7, 11.6], "rev-vdW-DF2": [11.7, 11.7, 11.6], "optB88-vdW": [11.6, 11.5, 11.5], "spread": [0.1, 0.2, 0.1]}}}, "fastest_reaction_by_r²SCAN+rVV10_at_250_C": {"equation": "H₂ → H* + H*", "doubts": ["Some of these results are doubtful; see the notes after them."], "sort": "scission of its H–H bond", "lengths_at_its_top_Å": {"H–H, parting": 1.41}, "bader_charge_of_the_gas's_atoms_at_its_end_e": -0.11, "barrier_eV": {"r²SCAN+rVV10": 0.73, "rev-vdW-DF2": 0.85, "optB88-vdW": 1.01, "spread": "0.28 eV (38%)"}, "top_eV": {"r²SCAN+rVV10": 0.69, "rev-vdW-DF2": 0.8, "optB88-vdW": 0.95, "spread": "0.26 eV (38%)"}, "reaction_energy_eV": {"r²SCAN+rVV10": 0.49, "rev-vdW-DF2": 0.62, "optB88-vdW": 0.72, "spread": "0.23 eV (47%)"}, "vibrations": "calculated", "log10_prefactor_per_second_at_250_C": 9.1, "notes_on_the_results": {"doubts": ["By r²SCAN+rVV10 at 250 °C its H could return within a second, so its rate holds only if that H is carried off.", "Its reaction energy is that of a lower form of the product, to which no way was calculated."]}}, "log10_rate_of_the_fastest_reaction_per_site_per_second": {"r²SCAN+rVV10": [-4.2, -2.7, -1.7], "rev-vdW-DF2": [-5.6, -3.8, -2.6], "optB88-vdW": [-7.4, -5.2, -3.8], "spread": [3.2, 2.5, 2.1]}}}, "co_reactant_on_what_the_precursor_leaves_at_250_C": {"SiOCH": {"the_fragment": "It's the product of O–H* + Ru(dmbd)(CO)₃ → O–Ru(CO)₃(dmbd·H)*. The fragment is taken as given. By r²SCAN+rVV10 at 250 °C and 10 Pa it forms at 10^-7.8 s⁻¹ for each site, and falls back at 10^1.6 s⁻¹. ·H₂ marks a ligand that has taken up two hydrogens. An atom that is called the face's may be the fragment's.", "cell": "1.45 nm², 132 atoms before the gas, 1×1 k-points and 540 eV", "whole_molecule": {"held_by": "no bond or hydrogen bond, going by distances", "shortest_distances_Å": {"its H to the face's O": 2.68}, "bader_charge_of_the_bound_molecule_e": 0.0, "binding_energy_eV": {"r²SCAN+rVV10": -0.07, "rev-vdW-DF2": -0.08, "optB88-vdW": -0.1, "HSE06-D3(BJ)": -0.08, "ωB97M-V": -0.08, "spread": "0.03 eV"}, "vibrations": "calculated", "desorption": {"log10_prefactor_per_second_at_250_C": 12.6, "log10_rate_constant_per_second": {"r²SCAN+rVV10": [12.8, 12.8, 12.7], "rev-vdW-DF2": [12.7, 12.7, 12.7], "optB88-vdW": [12.4, 12.5, 12.5], "HSE06-D3(BJ)": [12.7, 12.7, 12.6], "ωB97M-V": [12.7, 12.7, 12.7], "spread": [0.4, 0.3, 0.2]}}}, "fastest_reaction_by_r²SCAN+rVV10_at_250_C": {"equation": "Ru(CO)₃(dmbd·H)* + H₂ → RuH(CO)₃* + dmbd·H₂", "doubts": ["Some of these results are doubtful; see the notes after them."], "sort": "transfer of its hydrogen to the fragment's dmbd·H", "lengths_at_its_top_Å": {"H–H, parting": 1.06, "H–C, forming": 1.55, "Ru–H, forming": 1.7}, "barrier_eV": {"r²SCAN+rVV10": 1.05, "rev-vdW-DF2": 1.06, "optB88-vdW": 1.09, "HSE06-D3(BJ)": 0.91, "ωB97M-V": 1.07, "spread": "0.18 eV (17%)"}, "top_eV": {"r²SCAN+rVV10": 0.98, "rev-vdW-DF2": 0.98, "optB88-vdW": 0.98, "HSE06-D3(BJ)": 0.82, "ωB97M-V": 0.99, "spread": "0.17 eV (17%)"}, "reaction_energy_with_the_by_product_in_the_gas_eV": {"r²SCAN+rVV10": 0.89, "rev-vdW-DF2": 0.85, "optB88-vdW": 1.04, "HSE06-D3(BJ)": 0.66, "ωB97M-V": 0.86, "spread": "0.38 eV (43%)"}, "the_same_with_the_product_settled_to_a_lower_form_which_the_rates_do_not_use_eV": {"r²SCAN+rVV10": 0.75, "rev-vdW-DF2": 0.75, "optB88-vdW": 0.87, "HSE06-D3(BJ)": 0.5, "ωB97M-V": 0.71, "spread": "0.37 eV (49%)"}, "desorption_barrier_of_the_by_product_eV": {"r²SCAN+rVV10": 0.79, "rev-vdW-DF2": 0.71, "optB88-vdW": 0.96, "HSE06-D3(BJ)": 0.74, "ωB97M-V": 0.87, "spread": "0.25 eV (32%)"}, "vibrations": "calculated", "log10_prefactor_per_second_at_250_C": 11.5, "notes_on_the_results": {"doubts": ["A stretch of its way has no located saddle, and a higher one may lie there."]}}, "log10_rate_of_the_fastest_reaction_per_site_per_second": {"r²SCAN+rVV10": [-7.3, -4.9, -3.1], "rev-vdW-DF2": [-7.3, -4.8, -2.8], "optB88-vdW": [-6.9, -4.2, -2.4], "HSE06-D3(BJ)": [-5.4, -3.5, -2.1], "ωB97M-V": [-5.7, -3.1, -1.3], "spread": [1.9, 1.8, 1.8]}, "other_reactions": [{"equation": "Ru(CO)₃(dmbd·H)* + H₂ → RuH(CO)₃(dmbd·H)* + H*, with that H on an atom that held the fragment", "r²SCAN+rVV10": {"top_eV": 1.14, "reaction_energy_eV": 0.38}, "notes_on_the_results": {"doubts": ["At 250 °C its product mostly falls back."]}}, {"equation": "Ru(CO)₃(dmbd·H)* + H₂ → Ru(CO)₂(dmbd·H)(H₂)* + CO", "doubts": ["Some of these results are doubtful; see the notes after them."], "r²SCAN+rVV10": {"top_eV": 1.34, "reaction_energy_with_the_by_product_in_the_gas_eV": 1.06}, "notes_on_the_results": {"doubts": ["Its saddle is very loose, or another motion's."]}}]}}, "comparison": {"about": "These are calculated steps on ideal slabs, and no forecast of whether or where a film grows, even where the methods agree. A rule that we built on such steps called 22 of 50 published cases of selective deposition rightly (44%), where always saying “no selectivity” gets 25. What follows comes from the same states as the rates above. The precursor's uptake is how often an empty site gains it for at least a second. Where the bound molecule stays that long, every collision is assumed to count, less any that a calculated saddle before that state turns back. Otherwise it's the collisions times the chance of its likeliest reaction that leaves its central atom there. It has a range where a product can fall back or carry that atom off, or where the whole molecule, if it ignored its neighbours, would fill most sites but leaves within a second, as the further step that uses that state up takes a second or no time. Where r²SCAN+rVV10 has a by-product leave within that second, its calculated exit is the further step, and gives no range.", "log10_of_the_precursor's_uptake_on_H-covered Ru_over_that_on_SiOCH": {"r²SCAN+rVV10": ["-0.5 to 3.0", "-0.4 to 4.0", "-0.3 to 4.6"], "rev-vdW-DF2": ["-2.1 to 1.1", "-1.9 to 3.0", "-1.5 to 2.9"], "optB88-vdW": ["-3.0 to 0.1", "-2.4 to 1.8", "-2.0 to 2.5"], "spread": [2.9, 2.2, 2.1]}, "at_250_C": "By r²SCAN+rVV10, on H-covered Ru the precursor is taken up by reacting (Ru(dmbd)(CO)₃ → Ru(CO)₃* + dmbd*), at very roughly 10^-8 s⁻¹, or at about 10^-5 s⁻¹ if the product of another path (Ru(dmbd)(CO)₃ → Ru(dmbd)(CO)₂* + CO*), which can fall back, is used up at once. On H-covered Ru the top is approximate, so the rate is rough. On H-covered Ru part of that reaction's way has no calculated top, so the rate may be too high. On H-covered Ru that reaction may have an easier way than the one that is given, so the rate may be too low. On H-covered Ru every H is taken to stay, but some may leave as H₂ at this temperature, and the uptake at the freed atoms, which is left out, could be far faster and so overturn any lead of the other face's. On SiOCH the precursor is taken up by reacting (O–H* + Ru(dmbd)(CO)₃ → O–Ru(CO)₃(dmbd·H)*), at about 10^-9 s⁻¹, or at about 10^-8 s⁻¹ if that product, which can fall back, is used up at once. On SiOCH that reaction may have an easier way than the one that is given, so the rate may be too low. Its calculated uptake is left undecided between the two by all 3 methods. It's under 10^-4 s⁻¹ on both by all 3 methods."}}